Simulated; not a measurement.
{"formula": "BaSr2WN4", "space_group": "Pbca", "property": "relaxed structure and formation energy", "method": {"name": "r²SCAN", "program": "dft", "known_error": "On compounds other than oxides and halides in our tests, it missed measured formation enthalpies by 0.06 eV per atom and volumes by 1.6% on average. Its competing phases and elements may have used any of our builds. Put on one zero, their energies agreed within 0.13 meV per atom in nine of ten, but about one magnetic run in fifty ended in another state."}, "notes": ["A learned potential took the relaxation's first steps, and DFT finished it. No distortion of lower symmetry was looked for, except any that an order of spins or orbitals brings, so the crystal may be unstable against one.", "The values with spin–orbit coupling rest on a further run, with no atom moved. All the others leave it out.", "The hull is built from a list of measured and predicted phases of these elements, in the same method. Most of those were relaxed by a learned potential and then loosely by DFT, which in a few left the potential's cell as it was.", "In our tests the cohesive energies of 22 transition metals missed by 0.4 eV per atom on average, and a compound carries its elements' errors in proportion.", "A label such as Sr1 counts that element's sites, in the structure's order.", "The formation energy is relative to bcc Ba, fcc Sr (ferromagnetic in r²SCAN, unlike the real metal; the moments lower that metal by about 8 meV per Sr atom), bcc W and N₂ molecules.", "Our list of phases has no other structure of this formula, so none was compared.", "The gap in r²SCAN is typically 20 to 30% too narrow, by our tests."], "values": {"formation_energy_eV_per_atom": -1.197, "energy_above_hull_meV_per_atom": 0, "cohesive_energy_eV_per_atom": 5.29, "band_gap_eV": 2.74, "gap_is_direct": true, "least_direct_gap_eV": 2.74, "density_g_per_cm3": 5.95, "volume_Å3_per_atom": 19.28, "magnetic_order": "none", "formation_energy_with_spin_orbit_eV_per_atom": -1.192, "band_gap_with_spin_orbit_eV": 2.73, "least_direct_gap_with_spin_orbit_eV": 2.73, "dimensions_of_bonding": 3, "is_polar": false, "nearest_neighbours_Å": {"W–N": 1.87, "Sr–N": 2.53, "Ba–N": 2.73}, "neighbours": {"Ba": "8 N at 2.73 to 3.46 Å and 2 W at 3.46 and 3.49 Å", "Sr1": "6 N at 2.53 to 3.05 Å", "Sr2": "6 N at 2.60 to 2.99 Å", "W": "4 N at 1.87 Å [WN₄ tetrahedron]", "N1": "1 W at 1.87 Å, 3 Sr (1 at 2.61 and 2 at 2.75 Å) and 2 Ba at 3.00 and 3.15 Å", "N2": "1 W at 1.87 Å, 3 Sr (1 at 2.56, 1 at 2.62 and 1 at 2.99 Å) and 2 Ba at 2.86 and 3.45 Å", "N3 and N4": "1 W at 1.87 Å, 3 Sr at 2.53 to 3.05 Å and 2 Ba (1 at 2.73 to 2.86 and 1 at 3.45 to 3.46 Å)"}, "shortest_distances_of_other_pairs_Å": {"Sr–W": 3.27, "Sr–Sr": 3.5, "Ba–Sr": 3.72}, "lowest_mixture_of_other_formulas": [{"formula": "Ba7Sr5W4N16", "space_group": "P2_1", "share_of_atoms": 0.571, "formation_energy_eV_per_atom": -1.182, "structure_is_by_analogy": true}, {"formula": "Sr3WN4", "space_group": "C2/c", "share_of_atoms": 0.429, "formation_energy_eV_per_atom": -1.183, "structure_is_by_analogy": true}], "energy_above_that_mixture_meV_per_atom": -15}, "structure": {"cell": {"a": 9.815, "b": 11.852, "c": 10.607}, "sites": [["Ba", "8c", 0.1871, 0.1189, 0.2277], ["Sr", "8c", 0.032, 0.1035, 0.6243], ["Sr", "8c", 0.1278, 0.6403, 0.5329], ["W", "8c", 0.196, 0.112, 0.9013], ["N", "8c", 0.063, 0.0103, 0.8453], ["N", "8c", 0.1155, 0.2272, 0.9961], ["N", "8c", 0.1848, 0.5321, 0.0062], ["N", "8c", 0.2082, 0.6705, 0.7635]], "relaxed_in": "r²SCAN", "before_relaxation": {"source": "a guess, made by putting other elements into another crystal's structure, and relaxing or resizing it with learned potentials", "space_group": "Pbca", "cell": {"a": 9.817, "b": 11.853, "c": 10.605}, "sites": [["Ba", "8c", 0.1877, 0.1174, 0.228], ["Sr", "8c", 0.0301, 0.1033, 0.6245], ["Sr", "8c", 0.1285, 0.6413, 0.5327], ["W", "8c", 0.1946, 0.1123, 0.902], ["N", "8c", 0.0613, 0.0112, 0.8454], ["N", "8c", 0.1145, 0.2272, 0.9978], ["N", "8c", 0.186, 0.5308, 0.0055], ["N", "8c", 0.2086, 0.6716, 0.7653]]}}, "notes_on_the_results": {"notes": ["Through its 8 N, Ba shares faces with 4 Sr and 1 W, edges with 4 Sr and 2 W, and corners with 8 Ba, 4 Sr and 1 W. Through its 6 N, each Sr shares faces with 2 Ba and 1 Sr, edges with 2 Ba, 2 Sr and 2 W, and corners with 2 Ba, 5 Sr (Sr–N–Sr 95 to 171°) and 2 W. Through its 4 N, W shares a face with 1 Ba, edges with 2 Ba and 4 Sr, and corners with 1 Ba and 4 Sr.", "The relaxed crystal is itself among the listed phases, one built by analogy with a form of BaCa₂WN₄.", "No moments survive from a start with parallel spins.", "The band gap is direct, at Γ. The conduction bands are as low at a point near k = (0, 0.22, 0), to within 0.01 eV. Here k is in the reciprocal axes of the conventional cell."]}, "run_times": {"relaxation_and_ground_state": ["The learned potential PET-MAD, first guess at the structure, which DFT may not use (64 atoms): 16 s on 4 vCPUs (AMD EPYC).", "r²SCAN single point, 2 runs (64 atoms): 14 s (36 k-points) and 24 s (8 k-points, spin-polarised) on 16 vCPUs.", "r²SCAN single point (64 atoms, 8 k-points): 52 s on 4 vCPUs (Intel Xeon).", "r²SCAN relaxation (64 atoms, 8 k-points, 6 steps): 19 s on 16 vCPUs (AMD EPYC).", "r²SCAN single point with band energies, 2 runs (64 atoms, 8 k-points): 22 s (bands at 11 k-points) and 37 s (bands at 46 k-points) on 16 vCPUs (AMD EPYC).", "r²SCAN+SOC single point with band energies, 2 runs (64 atoms, 8 k-points, bands at 13 k-points): 82 s to 2.1 min each on 16 vCPUs.", "Together these used 91 vCPU-minutes."]}}